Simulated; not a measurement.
{"formula": "VO(AsO4)", "space_group": "P2_1/c", "property": "phonon spectrum", "method": {"name": "harmonic phonons by finite displacements in r²SCAN+rVV10", "program": "The DFT code for the forces and phonopy 4.13 for the dynamical matrices, with our own scripts for the force constants, their interpolation and the sums", "known_error": "In our tests of r²SCAN on insulators without moments, the highest optical frequency at Γ, without any longitudinal shift, was typically 1.3% from the measured one (91 crystals) and the entropy at 298 K 1.2% (62), with nine in ten within about 6 and 4%, but one soft polar mode was 30% too low. Those tests had phonopy's usual interpolation, and not this one, which hasn't been tested against measurement. It's least sure for the softest sound waves, which it can make too stiff or too soft, and so for the displacements, above all in layers, chains or molecules."}, "notes": ["The force constants are from frozen waves at 8 distinct wavevectors, on a superlattice that is at least 12 Å across.", "The LO–TO splitting is from Born charges and ε∞ found by perturbation theory with r²SCAN.", "The optical frequencies at Γ are without the shift of the longitudinal modes.", "The sums over the modes are given whether or not the crystal survives to each temperature, and leave out anharmonicity and thermal expansion.", "An instability between the calculated wavevectors could be missed, as could a weak one to a uniform strain.", "The Debye temperature is that of a Debye spectrum with the same mean frequency, and can lie far from the usual one, which rests on the sound waves.", "Wavevectors q are in the reciprocal axes of the conventional cell.", "The remaining notes are on the crystal's structure and ground state.", "In our tests on thirteen oxides of pentavalent V, the gap in r²SCAN was from 13% narrower than the measured one to 30% wider, and more often wider."], "values": {"has_imaginary_modes": false, "highest_frequency_cm-1": 1112, "optical_frequencies_at_gamma_cm-1": [68, 80, 92, 93, 106, 111, 127, 132, 136, 153, 157, 157, 159, 169, 169, 183, 185, 185, 196, 203, 207, 224, 226, 255, 267, 267, 276, 278, 284, 284, 287, 289, 297, 318, 321, 364, 364, 371, 373, 384, 385, 398, 401, 405, 415, 445, 449, 451, 455, 461, 464, 468, 471, 488, 491, 511, 513, 520, 540, 551, 581, 729, 732, 749, 762, 765, 766, 775, 777, 777, 779, 853, 856, 891, 892, 893, 911, 1086, 1088, 1096, 1109], "highest_longitudinal_frequency_at_gamma_cm-1": 1112, "frequencies_at_zone_boundary_cm-1": {"q = (0, 1/2, 0)": [48, 48, 57, 57, 74, 74, 98, 98, 107, 107, 139, 139, 160, 160, 165, 165, 169, 169, 179, 179, 184, 184, 205, 205, 226, 226, 260, 260, 274, 274, 285, 285, 287, 287, 292, 292, 318, 318, 367, 367, 371, 371, 381, 381, 400, 400, 412, 412, 445, 445, 455, 455, 462, 462, 478, 478, 480, 480, 513, 513, 532, 532, 583, 583, 734, 734, 756, 756, 766, 766, 776, 776, 778, 778, 854, 854, 892, 892, 904, 904, 1092, 1092, 1111, 1111], "q = (0, 0, 1/2)": [71, 71, 84, 84, 92, 92, 102, 102, 138, 138, 149, 149, 158, 158, 166, 166, 168, 168, 191, 191, 200, 200, 206, 206, 227, 227, 242, 242, 280, 280, 286, 286, 320, 320, 328, 328, 332, 332, 337, 337, 378, 378, 380, 380, 412, 412, 418, 418, 434, 434, 438, 438, 461, 461, 492, 492, 495, 495, 509, 509, 551, 551, 580, 580, 738, 738, 756, 756, 776, 776, 778, 778, 837, 837, 866, 866, 894, 894, 930, 930, 1087, 1087, 1101, 1101], "q = (1/2, 1/2, 1/2)": [72, 72, 86, 86, 92, 92, 108, 108, 136, 136, 155, 155, 158, 158, 170, 170, 181, 181, 188, 188, 201, 201, 202, 202, 236, 236, 238, 238, 272, 272, 277, 277, 321, 321, 327, 327, 337, 337, 341, 341, 382, 382, 390, 390, 401, 401, 411, 411, 438, 438, 438, 438, 464, 464, 478, 478, 499, 499, 501, 501, 569, 569, 583, 583, 732, 732, 756, 756, 768, 768, 769, 769, 870, 870, 874, 874, 892, 892, 913, 913, 1095, 1095, 1100, 1100], "q = (1/2, 0, 1/2)": [72, 72, 76, 76, 100, 100, 110, 110, 138, 138, 151, 151, 164, 164, 169, 169, 175, 175, 187, 187, 202, 202, 203, 203, 232, 232, 246, 246, 267, 267, 283, 283, 320, 320, 326, 326, 335, 335, 344, 344, 381, 381, 394, 394, 400, 400, 409, 409, 435, 435, 439, 439, 466, 466, 480, 480, 494, 494, 519, 519, 557, 557, 587, 587, 730, 730, 758, 758, 768, 768, 769, 769, 857, 857, 881, 881, 893, 893, 932, 932, 1087, 1087, 1101, 1101], "q = (0, 1/2, 1/2)": [79, 79, 79, 79, 89, 89, 90, 90, 140, 140, 153, 153, 158, 158, 161, 161, 183, 183, 187, 187, 202, 202, 204, 204, 232, 232, 233, 233, 281, 281, 290, 290, 321, 321, 323, 323, 330, 330, 339, 339, 376, 376, 382, 382, 408, 408, 419, 419, 434, 434, 440, 440, 474, 474, 476, 476, 498, 498, 501, 501, 558, 558, 581, 581, 737, 737, 757, 757, 776, 776, 778, 778, 842, 842, 856, 856, 898, 898, 916, 916, 1094, 1094, 1101, 1101], "q = (1/2, 1/2, 0)": [84, 84, 93, 93, 115, 115, 130, 130, 141, 141, 145, 145, 158, 158, 162, 162, 179, 179, 185, 185, 223, 223, 232, 232, 242, 242, 244, 244, 294, 294, 306, 306, 308, 308, 321, 321, 342, 342, 348, 348, 354, 354, 370, 370, 398, 398, 405, 405, 419, 419, 429, 429, 496, 496, 497, 497, 507, 507, 518, 518, 569, 569, 571, 571, 736, 736, 754, 754, 767, 767, 774, 774, 870, 870, 875, 875, 906, 906, 927, 927, 1092, 1092, 1099, 1099], "q = (1/2, 0, 0)": [87, 92, 95, 97, 115, 126, 128, 133, 137, 140, 142, 148, 151, 160, 162, 166, 171, 178, 182, 182, 218, 219, 228, 238, 243, 243, 244, 245, 299, 299, 299, 302, 306, 313, 318, 325, 339, 345, 346, 348, 351, 362, 365, 372, 395, 395, 403, 414, 414, 424, 427, 431, 480, 497, 501, 510, 510, 514, 520, 529, 544, 557, 575, 579, 738, 739, 753, 755, 767, 769, 773, 773, 863, 865, 878, 885, 897, 899, 940, 943, 1086, 1089, 1098, 1101]}, "dispersion_cm-1": {"(ζ, 0, 0)": {"ζ = 0": [0, 0, 0, 68, 80, 91, 93, 106, 111, 127, 132, 136, 154, 157, 157, 159, 169, 169, 183, 185, 185, 196, 203, 207, 224, 226, 255, 267, 267, 278, 284, 284, 286, 289, 297, 318, 321, 343, 364, 364, 373, 382, 385, 386, 398, 401, 405, 415, 445, 449, 451, 455, 464, 468, 471, 487, 491, 511, 513, 519, 540, 551, 560, 581, 732, 740, 749, 762, 766, 769, 775, 777, 779, 853, 856, 879, 891, 892, 911, 943, 1086, 1088, 1096, 1109], "ζ = 1/4*": [51, 87, 99, 102, 106, 114, 116, 119, 122, 132, 147, 147, 150, 154, 160, 161, 165, 173, 179, 183, 188, 200, 219, 225, 228, 234, 243, 251, 273, 286, 291, 291, 297, 308, 317, 330, 331, 341, 349, 357, 367, 376, 379, 387, 390, 396, 415, 421, 429, 436, 441, 454, 465, 470, 472, 488, 509, 511, 515, 535, 548, 552, 560, 584, 734, 739, 747, 759, 773, 774, 775, 775, 819, 858, 870, 879, 895, 896, 923, 942, 1086, 1089, 1097, 1105], "ζ = 1/2": [87, 92, 95, 97, 115, 126, 128, 133, 137, 140, 142, 148, 151, 160, 162, 166, 171, 178, 182, 182, 218, 219, 228, 238, 243, 243, 244, 245, 299, 299, 299, 302, 306, 313, 318, 325, 339, 345, 346, 348, 351, 362, 365, 372, 395, 395, 403, 414, 414, 424, 427, 431, 480, 497, 501, 510, 510, 514, 520, 529, 544, 557, 575, 579, 738, 739, 753, 755, 767, 769, 773, 773, 863, 865, 878, 885, 897, 899, 940, 943, 1086, 1089, 1098, 1101]}, "(0, ζ, 0)": {"ζ = 0": [0, 0, 0, 68, 80, 91, 93, 106, 111, 127, 132, 136, 153, 157, 157, 159, 169, 170, 183, 185, 185, 196, 203, 207, 226, 226, 255, 267, 269, 276, 278, 284, 287, 289, 289, 297, 318, 321, 364, 364, 371, 373, 384, 385, 398, 401, 405, 415, 448, 449, 451, 455, 461, 464, 470, 471, 488, 491, 511, 513, 520, 540, 581, 584, 729, 741, 749, 762, 765, 766, 775, 777, 777, 779, 853, 856, 892, 893, 899, 911, 1088, 1096, 1109, 1112], "ζ = 1/4*": [26, 30, 38, 64, 75, 94, 95, 99, 105, 120, 136, 138, 155, 160, 160, 161, 168, 173, 180, 182, 183, 192, 204, 206, 226, 226, 257, 265, 271, 275, 283, 285, 286, 288, 290, 296, 318, 320, 365, 366, 370, 373, 382, 383, 399, 401, 408, 414, 446, 448, 453, 455, 461, 463, 472, 474, 486, 486, 512, 513, 525, 538, 582, 584, 731, 738, 751, 760, 765, 766, 776, 777, 777, 779, 853, 855, 892, 892, 901, 909, 1089, 1095, 1109, 1111], "ζ = 1/2": [48, 48, 57, 57, 74, 74, 98, 98, 107, 107, 139, 139, 160, 160, 165, 165, 169, 169, 179, 179, 184, 184, 205, 205, 226, 226, 260, 260, 274, 274, 285, 285, 287, 287, 292, 292, 318, 318, 367, 367, 371, 371, 381, 381, 400, 400, 412, 412, 445, 445, 455, 455, 462, 462, 478, 478, 480, 480, 513, 513, 532, 532, 583, 583, 734, 734, 756, 756, 766, 766, 776, 776, 778, 778, 854, 854, 892, 892, 904, 904, 1092, 1092, 1111, 1111]}, "(0, 0, ζ)": {"ζ = 0": [0, 0, 0, 68, 80, 91, 93, 106, 111, 127, 132, 136, 155, 157, 159, 159, 169, 169, 183, 185, 185, 196, 203, 207, 224, 226, 255, 267, 267, 278, 283, 284, 284, 289, 297, 318, 321, 339, 364, 367, 373, 382, 385, 388, 398, 401, 405, 415, 445, 449, 451, 457, 464, 468, 471, 487, 491, 511, 513, 520, 540, 551, 553, 581, 732, 747, 749, 762, 766, 775, 777, 777, 779, 853, 856, 863, 891, 892, 911, 940, 1086, 1088, 1096, 1109], "ζ = 1/4*": [39, 45, 77, 89, 92, 99, 99, 104, 125, 129, 132, 148, 152, 154, 160, 162, 168, 170, 179, 185, 192, 200, 209, 218, 220, 223, 245, 260, 267, 281, 282, 289, 292, 302, 313, 325, 328, 342, 356, 360, 364, 372, 393, 394, 396, 404, 412, 419, 442, 443, 445, 449, 463, 463, 477, 488, 496, 506, 510, 518, 536, 552, 570, 583, 734, 741, 753, 761, 775, 776, 778, 779, 793, 852, 862, 865, 892, 894, 917, 938, 1086, 1088, 1097, 1106], "ζ = 1/2": [71, 71, 84, 84, 92, 92, 102, 102, 138, 138, 149, 149, 158, 158, 166, 166, 168, 168, 191, 191, 200, 200, 206, 206, 227, 227, 242, 242, 280, 280, 286, 286, 320, 320, 328, 328, 332, 332, 337, 337, 378, 378, 380, 380, 412, 412, 418, 418, 434, 434, 438, 438, 461, 461, 492, 492, 495, 495, 509, 509, 551, 551, 580, 580, 738, 738, 756, 756, 776, 776, 778, 778, 837, 837, 866, 866, 894, 894, 930, 930, 1087, 1087, 1101, 1101]}}, "density_of_states": {"bin_width_cm-1": 100, "percent_of_modes": [6, 19, 13, 15, 14, 9, 0, 10, 7, 3, 3, 2]}, "mean_frequency_cm-1": 438, "mean_frequency_by_element_cm-1": {"V": 356, "As": 321, "O": 478}, "debye_temperature_of_the_mean_frequency_K": 840, "widest_gap_cm-1": 142, "branch_groups": [{"branches": 64, "range_cm-1": [0, 587], "kinetic_energy_percent": {"O": 67, "V": 17, "As": 16}}, {"branches": 16, "range_cm-1": [729, 946], "kinetic_energy_percent": {"O": 87, "As": 12}}, {"branches": 4, "range_cm-1": [1086, 1112], "kinetic_energy_percent": {"O": 76, "V": 24}}], "zero_point_energy_meV_per_atom": 81.5, "vibrational_free_energy_meV_per_atom": {"50 K": 81, "100 K": 80, "200 K": 72, "298 K": 58, "600 K": -19, "1000 K": -174}, "vibrational_entropy_J_per_K_mol_atoms": {"50 K": 1.0, "100 K": 4.0, "200 K": 10.9, "298 K": 17.1, "600 K": 31.1, "1000 K": 42.9}, "isochoric_heat_capacity_J_per_K_mol_atoms": {"50 K": 2.4, "100 K": 6.8, "200 K": 13.4, "298 K": 17.3, "600 K": 22.2, "1000 K": 23.8}, "isochoric_specific_heat_at_298_K_J_per_g_K": 0.588, "mean_on_site_force_constant_N_per_m": {"V": 602, "As": 728, "O": 290}, "rms_displacement_along_one_axis_at_298_K_Å": {"V": 0.076, "As": 0.071, "O": 0.095}, "rms_displacement_along_one_axis_at_0_K_Å": {"V": 0.04, "As": 0.035, "O": 0.059}, "rms_displacement_by_axis_at_298_K_Å": {"V": {"a": 0.071, "b": 0.085, "c": 0.07}, "As": {"a": 0.062, "b": 0.086, "c": 0.062}, "O": {"a": 0.093, "b": 0.099, "c": 0.093}}}, "structure": {"cell": {"a": 6.297, "b": 8.243, "c": 8.913, "beta": 134.8}, "sites": [["V", "4e", 0.1198, 0.1744, 0.1582], ["As", "4e", 0.3821, 0.7487, 0.8435], ["O", "4e", 0.1063, 0.1372, 0.6411], ["O", "4e", 0.1243, 0.6193, 0.6402], ["O", "4e", 0.2274, 0.6307, 0.3975], ["O", "4e", 0.3407, 0.1367, 0.4423], ["O", "4e", 0.4677, 0.1328, 0.2161]], "relaxed_in": "r²SCAN+rVV10", "starting_structure": "a measured one from the Crystallography Open Database"}, "ground_state": {"method": "r²SCAN+rVV10", "program": "dft", "energy_above_hull_meV_per_atom": 0, "magnetic_order": "none"}, "notes_on_the_results": {"notes": ["For the interpolation, each force constant, apart from the dipoles' part, which is summed by Ewald's method, is shared among its pair's periodic images, with weights that fall as the seventh power of their distance, and the shares are then adjusted to meet Born and Huang's conditions of rotational invariance and zero stress. That leaves the modes at the superlattice's own wavevectors as they were calculated.", "The zone's boundary is listed only where a wave doubles the cell. The softest mode there has 37% of its kinetic energy on O, 35% on As and 27% on V, and moves the atoms mostly along a.", "The dispersion's lines are in the reciprocal axes of the conventional cell, and run from Γ up to the wave that doubles the primitive cell. A point with * is interpolated, which is least sure for the lowest branches, and can make a real mode imaginary, or an imaginary one real. At ζ = 0 the longitudinal modes have their shift for that direction."]}, "run_times": {"this_property": ["r²SCAN+rVV10 single point, 190 runs: from 12 s (28 atoms, 64 k-points) to 49 s (56 atoms, 32 k-points) on 16 vCPUs, summing to 90 min.", "r²SCAN DFPT permittivity and Born charges with their ground state (28 atoms, 54 k-points, further k-points of its own for the field's response): 42 s on 16 vCPUs (AMD EPYC).", "phonopy, phonon spectrum and thermal properties from given force constants (28 atoms): 9 s on 4 vCPUs (AMD EPYC).", "phonopy, phonon spectrum and thermal properties from given force constants (28 atoms): 1.9 min on 1 vCPU (Intel Xeon).", "phonopy, phonon density of states from given force constants (28 atoms): 31 s on 1 vCPU (Intel Xeon).", "phonopy, phonon dispersion from given force constants (28 atoms): 2 s on 1 vCPU (Intel Xeon).", "Together these used 24 vCPU-hours."]}}